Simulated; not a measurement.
{"formula": "Na2LiCrBr6", "space_group": "R3", "property": "magnetic ordering temperature, exchange couplings and magnons", "method": {"name": "r²SCAN+U+rVV10 (U = 1 eV on Cr) fit to collinear orders' energies, with a classical Monte Carlo", "program": "The DFT code and UppASD 6.0.2", "known_error": "On oxides and fluorides with a U it was mostly too low, and came within a quarter of the measured ordering temperature for 7 of 9 in our first test but only 1 of 11 in a second, where it gave 0.1 to 2 times the measured one, and it was far too high for a ferromagnetic iodide."}, "notes": ["These values belong to the calculated collinear order, which may well not be the real one, and another order would have others.", "The couplings are from the energies of collinear orders, with the relaxed crystal held. 10 runs were made, in cells of up to 40 atoms. The k-meshes have 12 to 25 points.", "The Curie–Weiss temperature is much rougher than an ordering temperature, and can have the wrong sign where couplings compete.", "A coupling's neighbours are the number of such pairs that an atom of its first site has, on average.", "With the same couplings, quantum spins S would have mean-field and Curie–Weiss temperatures (S + 1)/S times as large as these classical ones.", "With a U the couplings and magnons may still be too strong. Classical spins order too low, which can hide that in the temperature.", "The remaining notes are on the crystal's structure and ground state.", "In our tests on five chlorides and bromides, the gap in r²SCAN with a U was up to 1.5 eV too narrow.", "r²SCAN+U+rVV10 can choose the wrong magnetic order, or give one to a crystal that really has none."], "caution": "The crystal's structure or ground state is in some doubt; see the notes after the results.", "structure": {"cell": {"a": 6.789, "c": 20.315}, "sites": [["Na", "3a", 0, 0, 0], ["Na", "3a", 0, 0, 0.4948], ["Li", "3a", 0, 0, 0.1669], ["Cr", "3a", 0, 0, 0.8245], ["Br", "9b", 0.0171, 0.7069, 0.8991], ["Br", "9b", 0.0086, 0.309, 0.7529]], "relaxed_in": "r²SCAN+U+rVV10 (U = 1 eV on Cr)", "starting_structure": "a calculated one from the Alexandria database"}, "values": {"curie_temperature_K": 4.8, "mean_field_temperature_K": 6.3, "curie_weiss_temperature_K": 6.3, "model_keeps_the_order": true, "magnon_bandwidth_meV": 1.5, "spin_wave_stiffness_meV_Å2": 8.8, "exchange_stiffness_pJ_per_m": 0.04, "mean_spins_with_what_they_induce_μB": {"Cr": 3.0}, "chief_couplings": [{"pair": "Cr–Cr", "distance_Å": 6.79, "neighbours": 6, "J_meV": 0.2}, {"pair": "Cr–Cr", "distance_Å": 7.82, "neighbours": 6, "J_meV": 0.07}]}, "ground_state": {"method": "r²SCAN+U+rVV10", "program": "dft", "energy_above_hull_meV_per_atom": 34, "magnetic_order": "ferromagnetic", "kind_of_order_is_decided_in_this_method": false}, "notes_on_the_results": {"notes": ["They are fitted to E = −Σ J e·e over pairs of unit vectors, so a positive J favours parallel spins. There are 2 couplings, out to 7.8 Å, which take in those of longer bonds. The fit misses the energies by 0.01 meV per spin, where those energies span 1.1 meV per spin.", "All of one atom's couplings add up to: Cr +1.63 meV.", "In the model this order is stable against every small turn, so no spiral, canting or other order lies lower.", "The magnons are from linear spin-wave theory without anisotropy. Their stiffness is the geometric mean of three principal values that run from 6.3 to 10 meV Å².", "The remaining notes are on the crystal's structure and ground state.", "The magnetic order is undecided, since the lowest states are too close to rank with confidence.", "The gap depends on the order: in r²SCAN+U+rVV10 and on the same k-points, another state, with opposed spins and no net moment, has a gap that is 0.06 eV wider."]}, "run_times": {"this_property": ["r²SCAN+U+rVV10 single point, 10 runs (spin-polarised): from 7 s (20 atoms, 25 k-points) to 41 s (40 atoms, 12 k-points) on 16 vCPUs (Intel Xeon), summing to 3.4 min.", "UppASD, classical Heisenberg Monte Carlo temperature scan with the model's ground state and spin waves (1 spin and 6 couplings per cell, supercells of some thousands of spins): 19 s on 16 vCPUs (AMD EPYC).", "Together these used 59 vCPU-minutes."]}}